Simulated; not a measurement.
{"formula": "MnFe3B4", "space_group": "Pm", "property": "vacancy", "of": {"defect": "B vacancy", "site": ["B", "1a", 0.7672, 0, 0.6395], "charge": 0}, "method": {"name": "r²SCAN supercell, relaxed in a fixed cell", "program": "dft", "known_error": "In 25 pure metals the vacancy's energy was 0.3 eV from the measured one on average and up to 1.1 eV off; no alloy or metallic compound was checked, and of magnetic compounds only two oxides, whose O vacancies were 0.3 and 0.9 eV too high."}, "notes": ["It is in a ferromagnetic supercell of 96 atoms that repeats every 9.8 Å.", "In the compound the chemical potential of B is at most its element's, and wherever it is lower, the vacancy costs less by as much.", "An element's sites are numbered in the order in which the structure lists them.", "The remaining notes are on the crystal's structure and ground state.", "r²SCAN puts the magnetic metals Cr, Fe and Co too low in energy beside many of their compounds, so one that has been made can seem unstable, most of all where that element is among its competing phases.", "r²SCAN can give a metal moments that are too large, or that the real one lacks, and can choose the wrong order."], "caution": "The crystal's structure or ground state is in some doubt; see the notes after the results.", "structure": {"cell": {"a": 4.094, "b": 2.929, "c": 5.502, "beta": 89.77}, "sites": [["Mn", "1a", 0, 0, 0], ["Fe", "1a", 0.2592, 0, 0.4972], ["Fe", "1b", 0.5006, 0.5, 0.8524], ["Fe", "1b", 0.7615, 0.5, 0.3536], ["B", "1a", 0.4957, 0, 0.142], ["B", "1a", 0.7672, 0, 0.6395], ["B", "1b", 0.2685, 0.5, 0.2123], ["B", "1b", 0.9941, 0.5, 0.7104]], "relaxed_in": "r²SCAN", "starting_structure": "a calculated one from the Open Quantum Materials Database"}, "values": {"formation_energy_with_its_atom_put_in_its_element_eV": 0.82, "the_same_with_no_atom_moved_eV": 0.92, "element_as": "α-rhombohedral B (space group R-3m)", "change_of_net_moment_muB": -0.2}, "ground_state": {"method": "r²SCAN", "program": "dft", "energy_above_hull_meV_per_atom": 22, "magnetic_order": "ferromagnetic"}, "notes_on_the_results": {"notes": ["Of the sites that DFT relaxed, the cheapest is B2.", "Relaxing moves the nearest atoms: 2 B by 0.01 Å inwards.", "A learned potential (PET-OMat) gave DFT its first guesses, and found no other low minimum by pushing the atoms around this vacancy. Also relaxed: B1, 0.03 eV higher (its largest move is Mn's 0.07 Å); B3, 0.10 eV higher (its largest move is Fe's 0.07 Å); B4, 0.14 eV higher (its largest move is Fe's 0.06 Å).", "The remaining notes are on the crystal's structure and ground state.", "Another structure of this formula, one built by analogy with a form of W₃MnB₄, in space group Pmm2, lies 21 meV per atom below the crystal."]}, "run_times": {"this_property": ["The learned potential PET-OMat, relaxations of a supercell with a vacancy (95 atoms, 4 defect positions): 34 s on 16 vCPUs (Intel Xeon).", "r²SCAN relaxation in a fixed cell, 5 runs (3×3×3 k-mesh, spin-polarised, 4 steps): from 1.7 min to 2.7 min (both of those: 95 atoms) on 16 vCPUs, summing to 11 min.", "r²SCAN single point, 9 runs (spin-polarised): from 89 s (95 atoms, 3×3×3 k-mesh) to 8.3 min (95 atoms, 192 k-points) on 16 vCPUs, summing to 39 min.", "r²SCAN single point (8 atoms, 324 k-points, spin-polarised): 37 s on 4 vCPUs (Intel Xeon).", "Together these used 14 vCPU-hours.", "Its runs, timed or not, include those on the perfect crystal, but not any shared ones behind its element's energy."]}}